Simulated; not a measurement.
{"formula": "Ca4Mn2O7", "space_group": "Cmce", "property": "Bader charges", "method": {"name": "r²SCAN+U (U = 1.7 eV on Mn), with Bader's analysis of the density", "program": "our DFT code", "known_error": "In our tests on over 100 crystals, our DFT code's and VASP's mean charges of an element differed by 0.01 e in the median, and by about 0.3 e at most, in perchlorates, where our DFT code's match a calculation with all the electrons."}, "notes": ["Sites are numbered by element in the order of the structure's list, and are given only where an element's atoms differ by 0.05 e or more.", "A Bader charge is not an oxidation state: in a salt it's usually smaller, and in an alloy it also counts how the atoms share the space.", "Our own script averages the atoms' charges, and gives any maximum of the density on a bond between two like atoms of a non-metal or metalloid to those atoms.", "The remaining notes are on the crystal's structure and ground state.", "In our tests on oxides, the gap in r²SCAN with a U missed measured ones by 0.5 eV on average, and was about as often too wide as too narrow.", "r²SCAN+U can choose the wrong magnetic order, or give one to a crystal that really has none."], "structure": {"cell": {"a": 12.224, "b": 5.266, "c": 10.055}, "sites": [["Ca", "16g", 0.1516, 0.2128, 0.1246], ["Mn", "8f", 0, 0.2297, 0.376], ["O", "4a", 0, 0, 0], ["O", "8f", 0, 0.0853, 0.6998], ["O", "16g", 0.1604, 0.2297, 0.3809]], "relaxed_in": "r²SCAN+U (U = 1.7 eV on Mn)", "starting_structure": "a calculated one from the Materials Project"}, "values": {"mean_charges_e": {"Ca": 1.57, "Mn": 1.71, "O": -1.38}, "charges_of_unlike_sites_e": {"O1": -1.35, "O2": -1.33, "O3": -1.42}, "mean_basin_volumes_Å3": {"Ca": 11.8, "Mn": 8.7, "O": 13.9}}, "ground_state": {"method": "r²SCAN+U", "program": "our DFT code", "energy_above_hull_meV_per_atom": 28, "magnetic_order": "antiferromagnetic"}, "run_times": {"this_property": ["Our DFT code, r²SCAN+U single point with Bader charges (26 atoms, 108 k-points, spin-polarised): 54 s on 16 vCPUs (AMD EPYC)."]}}